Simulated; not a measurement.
{"formula": "Hf2Zn2C", "space_group": "R-3m", "property": "optical response and colour of a metal", "method": {"name": "r²SCAN", "program": "dft", "known_error": "In our tests on 21 metals, its reflectance near 633 nm missed the measured one by 4 percentage points in the median, but by 19 to 28 in copper, TiN and AuAl₂, and in an earlier test by 38 in VN."}, "notes": ["The spectrum is that of independent particles, without local fields or spin–orbit coupling. The free electrons' damping isn't calculated, but taken as 0.1 eV. The transitions between bands are smeared by 0.1 eV, and their lifetimes, which would smooth peaks and dips, are left out.", "A reflectance is a flat surface's at normal incidence, and the colour is that of its mirror reflection in daylight. They and ε are means over polarisations. The film is free-standing and has that mean ε, and the sunlight is AM1.5G. The sphere is far smaller than the wavelength, and a value for a range is a mean over photon energy.", "The lowest plasmon is taken as the first energy at which ε₁ rises through zero with an ε₂ under 2, or under 5 if that zero is sharp. The strongest peak of energy loss can lie far higher. Over 8 eV ε₁ often grazes zero, so the plasmon can be many eV wide, and another zero could have counted. Its energy hasn't been tested against measurement."], "values": {"unscreened_plasma_energy_of_free_electrons_eV": 3.57, "least_unscreened_plasma_energy_over_polarisations_eV": 2.46, "polarisation_of_plasmon_and_onset": "across c", "lowest_plasmon_eV": 16.19, "interband_onset_eV": null, "reflectance_percent": {"450 nm": 58, "550 nm": 64, "633 nm": 68, "650 nm": 68}, "permittivity_at_633_nm": {"ε1": -12, "ε2": 31}, "interband_ε2": {"0.5 eV": 18, "0.75 eV": 29, "1 eV": 42, "1.25 eV": 48, "1.5 eV": 52, "2 eV": 29, "3 eV": 14, "5 eV": 4.7}, "plasmonic_quality_−ε1/ε2_at_633_nm": 0.37, "colour_CIELAB": {"L*": 84, "a*": 1, "b*": 6, "C*": 6}, "sunlight_absorbed_by_an_opaque_piece_percent": 37, "daylight_through_a_10_nm_film_percent": 18, "width_of_hyperbolic_range_eV": 0.02, "absorption_of_a_small_sphere_in_water_um2_per_um3": {"400 to 700 nm": 14, "700 to 1350 nm": 2.6}, "mean_interband_ε2_from_800_to_2500_nm": 39}, "structure": {"cell": {"a": 3.223, "c": 26.854}, "sites": [["Hf", "6c", 0, 0, 0.3805], ["Zn", "6c", 0, 0, 0.1317], ["C", "3a", 0, 0, 0]], "relaxed_in": "r²SCAN", "starting_structure": "a guess, made by putting other elements into a known structure and scaling its cell"}, "ground_state": {"method": "r²SCAN", "program": "dft", "energy_above_hull_meV_per_atom": 172, "magnetic_order": "none"}, "notes_on_the_results": {"notes": ["The free electrons' plasma energy is 3.57 eV (4.0 across c and 2.5 along c). The plasmon is given for light polarised across c, where the crystal conducts best. That polarisation's ε₁ first rises through zero at 0.60 eV, but with an ε₂ of 25 that is too damped to count as a plasmon. The lowest zero that is sharp, or has little loss, is the plasmon at 16.19 eV. By axis, the lowest plasmons are: none under 8 eV (a zero at 0.60 eV is too damped) across c and 5.31 eV (a zero at 0.30 eV is too damped) along c.", "Up to 8 eV, the mean ε₂ of the transitions between bands has local peaks of 52 at 1.4 eV, 6.3 at 5.8 eV and 5.6 at 7.4 eV. For light polarised across c, the ε₂ of the transitions between bands is already over 1 at 0.3 eV, the lowest energy that is looked at, so no onset is given. A clear window, in which it stays under 1 just above the plasmon, is looked for only where the plasmon lies under 5 eV.", "Between 0.5 and 5 eV, a small sphere of it in water absorbs with its most prominent peak at 4.91 eV, where its cross-section for each volume is 113 μm² per μm³ and ε is −2.6 + 3.0i. The sphere's plasmon needs ε₁ near −3.5 and a small ε₂.", "From 5.31 eV to 7.43 eV, ε₁ is negative for one polarisation and positive for another, and that is the widest of several such stretches. But to count as hyperbolic it has to be larger in size than ε₂ in both, and no such range is 0.05 eV wide. Within that stretch it comes nearest at 6.40 eV, where ε is −2.1 + 3.8i across c and 1.7 + 4.6i along c."]}, "run_times": {"this_property": ["r²SCAN single point with independent-particle optics (5 atoms, 784 k-points, 76 bands, k·p interpolation between the k-points): 33 s on 4 vCPUs (AMD EPYC)."]}}